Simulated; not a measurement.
{"material": "amorphous Ti₆₀Sc₂₆Si₁₄ oxide", "family": "amorphous high-κ oxides", "design": {"base": "Ti", "second": "Si", "second_percent": 14, "third": "Sc", "third_percent": 26, "fourth": null, "fourth_percent": 0, "nitrogen": 0}, "nominal_atomic_percent": {"O": 65.16, "Sc": 9.06, "Si": 4.88, "Ti": 20.91}, "method": "One cell of this glass, which learned potentials quenched from the melt and DFT then relaxed. One cell's values scatter about the glass's. Springs kept the hot anions from pairing. So fast a quench leaves more disorder than a real glass has, and the composition may really crystallise or unmix. VASP then calculated the cells in r²SCAN+rVV10 at one k-point, without spin. A cell counts as relaxed if no force is over 0.15 eV/Å. A learned potential proposes how the ions follow a strain or a field, and directions in which it slides are pinned. That can leave one cell's modulus a fifth too high. The moduli are Voigt's averages, an upper bound. Neighbours are counted within 1.32 times the cation's usual distance to its three nearest anions, and their means are over the cations. The mean bond length averages each kind of bond's median. The formation energy is from the elements' crystals and molecules, whose runs had their own cutoff and k-meshes, with no correction. The electrons' responses are plain r²SCAN's. The spectrum is of independent electrons on a finer mesh, with the empty bands raised by HSE06's shift. Tauc's line is fitted where α is 30,000 to 200,000 per cm, and no gap is given where it ends well below the cells' lowest transitions. The index is at 633 nm, from ε∞ in a finite field, with that spectrum's dispersion.", "check_against_measurements": {"summary": "Against measurements on dense films and bulk glasses of oxides and oxynitrides, this method's mean error, and its root-mean-square error in a change, were: density 1% low and 5% (45 cases); Young's modulus 18% low and 21% (29 cases); index 1% high and 3% (34 cases); dielectric constant κ 3% low and 37% (76 cases); Tauc gap 13% low and 23% (31 cases, and 1 with no value). Over amorphous materials of all sorts, they were 1% high and 2% for 50 bond lengths, and 1% high and 13% for 53 coordination numbers. No formation energy or thermal conductivity was compared.", "properties": {"density": {"bar": "met", "least_change_taken_as_resolved": "12%"}, "Young's modulus": {"bar": "missed, with an error in a change of 21% (23% among films), against a bar of 11% and 64% for predicting no change", "least_change_taken_as_resolved": "26%"}, "refractive index": {"bar": "missed, with an error in a change of 4.1% among films, against a bar of 3.5% and 19% for predicting no change", "least_change_taken_as_resolved": "7%"}, "dielectric constant κ": {"bar": "missed, with an error in a change of 37% (45% among films), against a bar of 15% and 90% for predicting no change", "least_change_taken_as_resolved": "57%"}, "Tauc gap": {"bar": "missed, with an error in a change of 23%, against a bar of 9% and 39% for predicting no change", "least_change_taken_as_resolved": "26%"}, "mean bond length": {"bar": "missed, with an error in a change of 2.7% among films, against a bar of 2% and 22% for predicting no change", "least_change_taken_as_resolved": "4%"}, "mean coordination number": {"bar": "missed, with an error in a change of 13% (15% among films), against a bar of 10% and 69% for predicting no change", "least_change_taken_as_resolved": "17%"}}}, "atoms_in_the_cell": {"O": 64, "Sc": 8, "Si": 5, "Ti": 21}, "density_g_per_cm3": 3.541, "youngs_modulus_gpa": 102.057, "mean_coordination": 5.412, "mean_bond_length_angstrom": 1.941, "formation_energy_ev_per_atom": -3.357, "bulk_modulus_gpa": 80.302, "shear_modulus_gpa": 39.613, "failures": [], "structure_from_the_learned_potential": {"cubic_cell_side_angstrom": 10.603, "positions_angstrom": {"O": [[7.83, 9.924, 7.767], [5.118, 8.436, 1.156], [3.447, 1.424, 4.668], [8.734, 1.339, 9.393], [5.986, 5.578, 2.197], [5.505, 3.596, 5.917], [5.757, 6.945, 4.498], [6.757, 10.592, 1.716], [5.397, 3.132, 3.063], [0.121, 7.82, 1.036], [2.197, 0.633, 7.57], [8.254, 2.838, 6.682], [4.204, 3.199, 8.532], [10.376, 6.088, 9.855], [3.938, 4.956, 0.219], [2.642, 4.568, 3.664], [4.104, 0.823, 1.93], [8.739, 4.941, 8.048], [4.718, 9.114, 3.883], [3.644, 6.59, 2.431], [5.921, 1.026, 9.062], [8.404, 6.969, 6.296], [9.937, 8.889, 8.998], [1.587, 6.657, 5.36], [6.029, 5.751, 7.267], [1.468, 0.551, 2.118], [0.034, 1.188, 5.867], [1.047, 5.486, 1.966], [7.331, 9.099, 10.281], [1.593, 10.248, 4.736], [3.778, 8.082, 6.1], [3.644, 6.128, 8.4], [2.284, 6.918, 10.432], [2.082, 8.478, 8.163], [7.712, 2.287, 1.886], [9.14, 3.743, 10.336], [8.154, 4.219, 4.446], [8.693, 5.645, 1.739], [0.95, 1.926, 10.441], [9.61, 10.468, 0.649], [7.303, 8.153, 2.247], [2.061, 3.038, 6.442], [6.193, 8.879, 6.255], [2.09, 8.729, 2.401], [4.484, 9.51, 8.533], [3.337, 5.275, 6.202], [1.599, 9.549, 10.346], [6.44, 1.129, 4.03], [8.163, 9.757, 4.715], [10.103, 8.833, 5.973], [10.562, 3.111, 8.167], [0.697, 3.419, 4.124], [10.536, 4.873, 6.116], [1.783, 4.525, 9.256], [3.228, 1.113, 9.863], [2.494, 3.163, 1.758], [5.336, 0.883, 6.462], [6.734, 3.444, 8.869], [10.528, 3.424, 1.809], [0.722, 6.671, 7.712], [9.897, 6.728, 4.035], [10.06, 9.426, 3.013], [9.351, 1.264, 3.779], [5.321, 2.677, 0.391]], "Sc": [[9.595, 1.988, 0.671], [7.553, 4.926, 6.32], [9.597, 2.905, 5.14], [3.152, 10.28, 3.331], [7.423, 4.184, 2.666], [4.159, 4.535, 2.116], [9.215, 7.549, 2.425], [1.927, 2.546, 8.678]], "Si": [[6.571, 9.091, 1.094], [5.48, 2.56, 9.366], [5.111, 8.255, 5.207], [2.957, 5.555, 9.755], [1.31, 3.936, 2.669]], "Ti": [[8.699, 10.083, 9.557], [10.355, 10.237, 4.72], [2.827, 10.064, 8.927], [8.515, 3.002, 8.467], [8.128, 8.772, 6.304], [10.002, 4.978, 0.727], [7.87, 0.356, 3.335], [1.898, 1.256, 5.888], [5.883, 10.376, 7.746], [5.751, 1.727, 1.872], [2.42, 1.529, 0.882], [5.154, 2.034, 5.058], [10.531, 4.959, 8.219], [4.709, 4.655, 7.291], [0.694, 7.798, 9.404], [0.563, 9.673, 1.379], [2.062, 7.088, 1.689], [5.428, 7.227, 2.65], [10.326, 6.839, 5.7], [1.811, 4.629, 5.32], [2.623, 7.043, 6.955]]}}, "structure_relaxed_by_dft": {"cubic_cell_side_angstrom": 10.585, "positions_angstrom": {"O": [[7.826, 9.935, 7.732], [5.091, 8.397, 1.131], [3.439, 1.413, 4.655], [8.711, 1.361, 9.368], [5.976, 5.546, 2.189], [5.483, 3.603, 5.907], [5.758, 6.903, 4.488], [6.734, 10.559, 1.682], [5.386, 3.101, 3.081], [0.111, 7.809, 1.025], [2.194, 0.624, 7.568], [8.218, 2.861, 6.678], [4.163, 3.17, 8.533], [10.344, 6.071, 9.839], [3.925, 4.92, 0.233], [2.655, 4.537, 3.68], [4.093, 0.796, 1.922], [8.715, 4.955, 8.046], [4.706, 9.061, 3.857], [3.633, 6.56, 2.433], [5.931, 1.026, 9.047], [8.412, 6.958, 6.248], [9.927, 8.889, 8.971], [1.617, 6.632, 5.355], [6.034, 5.776, 7.23], [1.465, 0.55, 2.115], [0.024, 1.174, 5.883], [1.05, 5.467, 1.969], [7.326, 9.068, 10.244], [1.58, 10.236, 4.721], [3.791, 8.051, 6.096], [3.683, 6.136, 8.414], [2.27, 6.898, 10.431], [2.094, 8.457, 8.165], [7.729, 2.218, 1.936], [9.035, 3.747, 10.371], [8.141, 4.205, 4.419], [8.69, 5.651, 1.771], [0.95, 1.924, 10.41], [9.59, 10.466, 0.628], [7.275, 8.13, 2.238], [2.024, 3.009, 6.434], [6.201, 8.874, 6.218], [2.065, 8.713, 2.412], [4.491, 9.504, 8.498], [3.31, 5.231, 6.259], [1.595, 9.523, 10.335], [6.403, 1.078, 3.997], [8.183, 9.771, 4.711], [10.105, 8.822, 5.972], [10.52, 3.12, 8.19], [0.678, 3.43, 4.124], [10.508, 4.868, 6.108], [1.79, 4.536, 9.207], [3.24, 1.101, 9.852], [2.483, 3.146, 1.761], [5.332, 0.904, 6.438], [6.66, 3.489, 8.817], [10.502, 3.416, 1.798], [0.722, 6.678, 7.694], [9.956, 6.746, 4.009], [10.017, 9.441, 2.983], [9.352, 1.277, 3.787], [5.347, 2.667, 0.409]], "Sc": [[9.572, 1.986, 0.659], [7.559, 4.968, 6.288], [9.573, 2.901, 5.154], [3.134, 10.246, 3.333], [7.432, 4.161, 2.631], [4.155, 4.511, 2.13], [9.203, 7.559, 2.432], [1.93, 2.546, 8.657]], "Si": [[6.548, 9.054, 1.068], [5.456, 2.55, 9.359], [5.115, 8.221, 5.194], [2.966, 5.547, 9.746], [1.302, 3.924, 2.668]], "Ti": [[8.68, 10.082, 9.525], [10.317, 10.248, 4.719], [2.836, 10.04, 8.92], [8.468, 3.034, 8.465], [8.132, 8.777, 6.284], [9.965, 4.98, 0.729], [7.876, 0.386, 3.284], [1.9, 1.236, 5.884], [5.885, 10.372, 7.71], [5.724, 1.68, 1.884], [2.415, 1.52, 0.88], [5.145, 2.05, 5.017], [10.516, 4.964, 8.188], [4.741, 4.641, 7.316], [0.696, 7.792, 9.399], [0.552, 9.657, 1.372], [2.052, 7.071, 1.705], [5.418, 7.202, 2.642], [10.336, 6.864, 5.687], [1.804, 4.621, 5.325], [2.638, 7.013, 6.966]]}}, "run_times": ["melt and quench on the learned potential PET-MAD-S 1.6 (with VASP's single points, to correct its pressure), 6 runs (98 to 103 atoms): 6,003 to 6,558 s each on 4 vCPUs (AMD EPYC).", "r²SCAN+rVV10 relaxation in VASP, 6 runs (98 to 103 atoms): 325 to 3,846 s each on 16 vCPUs (AMD EPYC, Intel Xeon).", "r²SCAN response to a field in VASP, 4 runs (98 to 103 atoms): 1,005 to 1,539 s each on 16 vCPUs (AMD EPYC, Intel Xeon).", "r²SCAN+rVV10 force constants in VASP, 4 runs (98 to 103 atoms): 677 to 1,040 s each on 16 vCPUs (AMD EPYC, Intel Xeon).", "r²SCAN+rVV10 elastic constants in VASP, 6 runs (98 to 103 atoms): 1,227 to 2,166 s each on 16 vCPUs (AMD EPYC, Intel Xeon).", "HSE06 levels in VASP, 4 runs (98 to 103 atoms): 238 to 382 s each on 16 vCPUs (AMD EPYC, Intel Xeon).", "r²SCAN optical spectrum in VASP, 4 runs (98 to 103 atoms): 496 to 656 s each on 16 vCPUs (AMD EPYC, Intel Xeon)."]}